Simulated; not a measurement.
{"formula": "Ti4C2ON", "space_group": "R-3m", "property": "relaxed structure and formation energy", "method": {"name": "r²SCAN", "program": "dft", "known_error": "On compounds other than oxides and halides in our tests, it missed measured formation enthalpies by 0.06 eV per atom and volumes by 1.6% on average. Its competing phases and elements may have used any of our builds. Put on one zero, their energies agreed within 0.13 meV per atom in nine of ten, but about one magnetic run in fifty ended in another state."}, "notes": ["A learned potential took the relaxation's first steps, and DFT finished it. No distortion of lower symmetry was looked for, except any that an order of spins or orbitals brings, so the crystal may be unstable against one.", "The hull is built from a list of measured and predicted phases of these elements, in the same method. Most of those were relaxed by a learned potential and then loosely by DFT, which in a few left the potential's cell as it was.", "In our tests the cohesive energies of 22 transition metals missed by 0.4 eV per atom on average, and a compound carries its elements' errors in proportion.", "The states at the Fermi level are averaged over about 0.1 eV.", "A label such as Ti1 counts that element's sites, in the structure's order.", "The formation energy is relative to ω-Ti (lower in r²SCAN than its usual form), graphite, O₂ molecules and N₂ molecules."], "structure": {"cell": {"a": 3.023, "c": 30.012}, "sites": [["Ti", "6c", 0, 0, 0.1249], ["Ti", "6c", 0, 0, 0.3789], ["C", "6c", 0, 0, 0.2499], ["O", "3a", 0, 0, 0], ["N", "3b", 0, 0, 0.5]], "relaxed_in": "r²SCAN", "before_relaxation": {"source": "a calculated one, made by putting other elements into a structure from the Materials Project or the Crystallography Open Database and relaxing it with the learned potential PET-OMat", "space_group": "R-3m", "cell": {"a": 3.038, "c": 30.087}, "sites": [["Ti", "6c", 0, 0, 0.1252], ["Ti", "6c", 0, 0, 0.3793], ["C", "6c", 0, 0, 0.2498], ["O", "3a", 0, 0, 0], ["N", "3b", 0, 0, 0.5]]}}, "values": {"formation_energy_eV_per_atom": -1.718, "energy_above_hull_meV_per_atom": 22, "cohesive_energy_eV_per_atom": 6.92, "band_gap_eV": 0.0, "states_at_fermi_level_per_eV_per_atom": 0.42, "unenhanced_sommerfeld_coefficient_mJ_per_K2_per_mol_of_atoms": 0.98, "density_g_per_cm3": 5.15, "volume_Å3_per_atom": 9.9, "magnetic_order": "none", "dimensions_of_bonding": 3, "is_polar": false, "nearest_neighbours_Å": {"Ti–C": 2.08, "Ti–N": 2.15, "Ti–O": 2.22}, "neighbours": {"Ti1": "3 C at 2.14 Å and 3 N at 2.15 Å [TiC₃N₃ octahedron]", "Ti2": "3 C at 2.08 Å and 3 O at 2.22 Å [TiC₃O₃ octahedron, angles 86 to 93°]", "C": "6 Ti (3 at 2.08 and 3 at 2.14 Å)", "O": "6 Ti at 2.22 Å", "N": "6 Ti at 2.15 Å"}, "shortest_distances_of_other_pairs_Å": {"Ti–Ti": 2.95}, "lowest_mixture_of_other_formulas": [{"formula": "Ti3C2O", "space_group": "C2/m", "share_of_atoms": 0.5, "formation_energy_eV_per_atom": -1.662, "structure_is_by_analogy": true}, {"formula": "Ti6C2ON3", "space_group": "C2/m", "share_of_atoms": 0.5, "formation_energy_eV_per_atom": -1.819, "structure_is_from": "Alexandria"}], "energy_above_that_mixture_meV_per_atom": 22}, "notes_on_the_results": {"notes": ["Through its 3 C and 3 N, Ti1 shares edges with 12 Ti, and corners with 6 Ti (Ti–C/N–Ti 178 to 180°). Through its 3 C and 3 O, Ti2 shares edges with 12 Ti, and corners with 6 Ti (Ti–C/O–Ti 178 to 180°).", "Another structure of this formula, one from Alexandria in space group P2/m, lies 14 meV per atom below the crystal. That structure has a formation energy of −1.732 eV per atom and 9.9 Å³ per atom, and is listed with 8 atoms in its primitive cell. On its own mesh of k-points, that structure's gap is zero in r²SCAN.", "No lower state came from starting with parallel or opposed spins."]}, "run_times": {"relaxation_and_ground_state": ["The learned potential PET-MAD, first guess at the structure, which DFT may not use (8 atoms): 8 s on 4 vCPUs (AMD EPYC).", "r²SCAN single point, 10 runs: from 5 s (8 atoms, 432 k-points, spin-polarised, light settings) to 15 s (16 atoms, 256 k-points, spin-polarised, light settings) on 4 vCPUs, summing to 86 s.", "r²SCAN single point, 2 runs (16 atoms, spin-polarised, light settings): 10 s (216 k-points) and 10 s (256 k-points) on 16 vCPUs (AMD EPYC).", "r²SCAN relaxation, 2 runs (8 atoms): 7 s (432 k-points, 6 steps) and 13 s (1,024 k-points, 4 steps) on 4 vCPUs (Intel Xeon 6975P-C).", "r²SCAN single point with band energies (8 atoms, 675 k-points, bands at 315 k-points): 14 s on 4 vCPUs (Intel Xeon Platinum 8488C).", "Together these used 14 vCPU-minutes."]}}